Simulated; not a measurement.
{"formula": "PdAg5", "space_group": "Immm", "property": "orbital make-up of the electronic states", "method": {"name": "r²SCAN, with Löwdin's projections of the states", "program": "our DFT code", "known_error": "In our tests on 61 crystals, our DFT code and VASP agreed within 0.05 eV on a centre and 1 point on a share nine times in ten, but another choice of orbitals often changes a share by 10 to 60% of itself, and typically moves a centre by 0.1 eV, or by 0.3 for an early metal's d and 0.7 for a metal's p."}, "notes": ["Our DFT code projects the states on free atoms' orbitals, made orthogonal by Löwdin's method, and our own script averages over energy, so counts and shares are approximate.", "A shell's centre is the mean energy of the middle 80% of its filled states, over all its element's atoms, and its marks are the means around their 10% and 90% points. Its count includes its share of the bonds, so a formally empty shell has one too.", "Energies are from the Fermi level, and states are counted down to −12 eV. A shell may have gaps between its marks, so its centre is a mean and needn't be a level. Weight in a distant band can pull a mark far out, and the centre too.", "Densities of states are of both spins, and are converged to about 5%, except beside narrow peaks and in dips. Those at the Fermi level are averaged over about 0.1 eV, so beside a steep edge they take in its tail."], "caution": "Some of these results are doubtful; see the notes after them.", "structure": {"cell": {"a": 4.625, "b": 5.536, "c": 8.043}, "sites": [["Pd", "2a", 0, 0, 0], ["Ag", "2d", 0.5, 0, 0.5], ["Ag", "8l", 0, 0.2518, 0.3336]], "relaxed_in": "r²SCAN", "starting_structure": "a calculated one from the Alexandria database"}, "values": {"filled_shells": {"Pd 4d": {"electrons_per_atom": 9.6, "centre_eV": -2.01, "lower_mark_eV": -4.3, "upper_mark_eV": -1.3}, "Ag 4d": {"electrons_per_atom": 9.9, "centre_eV": -4.65, "lower_mark_eV": -6.0, "upper_mark_eV": -3.1}}, "states_at_the_fermi_level_per_eV_per_atom": 0.26, "mean_states_per_eV_per_atom_in_ranges_from_the_fermi_level": {"−1.5 to 0 eV": 0.4, "−0.3 to 0 eV": 0.26, "0 to 0.3 eV": 0.27, "0 to 1.5 eV": 0.28}, "shares_at_the_fermi_level_percent": {"Pd 4d": 15, "Ag 4d": 12, "the rest": 72}, "states_at_the_fermi_level_per_eV_per_atom_of_its_element": {"Pd 4d": 0.24, "Ag 4d": 0.038}}, "ground_state": {"method": "r²SCAN", "program": "our DFT code", "energy_above_hull_meV_per_atom": 80, "magnetic_order": "none"}, "notes_on_the_results": {"notes": ["Within 1.5 eV of the Fermi level the density of states, per eV and atom and averaged over about 0.1 eV, is highest (1.76) at the lower end of that range. Within 1.5 eV of the Fermi level it is lowest (0.24) at +0.80 eV.", "The rest of the states lies in shells that aren't named, such as most elements' outer s, or in no orbital, as between the atoms. At the Fermi level it is so large that the named shells are a poor description. Most metals' empty p shells aren't projected on, so their neighbours' counts and shares take in part of that weight.", "The remaining notes are on the crystal's structure and ground state.", "The crystal lies 80 meV per atom above another structure of this formula, one from Alexandria in space group Cmmm."]}, "run_times": {"this_property": ["Our DFT code, r²SCAN single point with density of states (6 atoms, 10×10×10 k-mesh, 19×19×19 k-mesh for the density of states): 34 s on 16 vCPUs (Intel Xeon)."]}}